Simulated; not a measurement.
{"formula": "RbAuI3", "space_group": "C2/m", "property": "relaxed structure and ground state", "method": {"name": "RPBE", "program": "dft", "in_general": "The crystal is relaxed with density functional theory in a plane-wave PAW code, using RPBE, a GGA functional, with spin. DFT starts from a learned potential's guess (PET-MAD or PET-OMat) where that lies near the starting structure, and from the starting structure too where the guess goes far. A few collinear magnetic orders are tried wherever a moment survives, and the relaxation keeps the starting symmetry unless such an order lowers it. All this is at 0 K, for perfectly ordered crystals, without zero-point energy, spin–orbit coupling, a Hubbard U or long-range dispersion forces.", "caveats": ["Spin–orbit coupling, which is left out, may narrow this gap. In our tests on 207 iodides, pooled over methods from PBE and r²SCAN to hybrids and G₀W₀, it took 0.2 eV off the gap in the median, and up to 0.5."]}, "values": {"volume_Å3_per_atom": 56.06, "density_g_per_cm3": 3.93, "formation_energy_eV_per_atom": -0.715, "band_gap_eV": 0.8, "least_direct_gap_eV": 0.88, "magnetic_order": "none"}, "structure": {"cell": {"a": 13.556, "b": 8.465, "c": 10.309, "beta": 108.59}, "sites": [["Rb", "4i", 0.2002, 0, 0.73], ["Au", "2a", 0, 0, 0], ["Au", "2d", 0, 0.5, 0.5], ["I", "4i", 0.2017, 0, 0.106], ["I", "8j", 0.0653, 0.2748, 0.3613]], "relaxed_in": "RPBE", "starting_structure": "a measured one from the Crystallography Open Database", "before_relaxation": {"space_group": "C2/m", "cell": {"a": 13.594, "b": 7.932, "c": 8.725, "beta": 119.74}, "sites": [["Rb", "4i", 0.2328, 0, 0.7357], ["Au", "2a", 0, 0, 0], ["Au", "2d", 0, 0.5, 0.5], ["I", "4i", 0.2172, 0, 0.1493], ["I", "8j", 0.0357, 0.2656, 0.3177]]}}, "measured": ["Measured at 295 K: a = 13.594 Å, b = 7.932 Å, c = 8.725 Å and β = 119.74° (Matsushita et al., Acta Crystallographica E, 2005; COD 2206809). The relaxed volume is 37.3% larger. In the measured cell, the relaxed fractional coordinates put the farthest atom 0.42 Å from its measured place. One Rb atom's 9 nearest I in the measured crystal lie at a mean of 3.94 Å, and in the relaxed one the same atoms lie at a mean of 4.24 Å. Either the calculation or the measurement may be at fault, since published coordinates are often much less sure than the cell."], "notes_on_the_results": {"notes": ["Relaxed RbAuI₃: space group C2/m, 10 atoms in the primitive cell, 56.06 Å³ per atom, 3.93 g/cm³", "Neighbours: Rb has 9 I at 3.87 to 4.59 Å and 1 Au at 4.46 Å. Au1 has 2 I at 2.60 Å (180° apart). Au2 has 4 I at 2.70 Å [AuI₄ square]. I1 has 1 Au at 2.60 Å and 3 Rb (1 at 3.87 and 2 at 4.59 Å). I2 has 1 Au at 2.70 Å and 3 Rb (1 at 4.07, 1 at 4.13 and 1 at 4.33 Å).", "DFT ends in this structure from a learned potential's guess, which lay near the starting structure.", "Formation energy: −0.715 eV per atom, from bcc Rb (space group Im-3m), fcc Au (space group Fm-3m) and solid I₂ (space group Cmce).", "Magnetism: no moments survive from a start with parallel spins.", "Band gap (RPBE): 0.80 eV, indirect, from the zone-boundary point k = (1, 0, 0) to the zone-boundary point k = (0.5, 0.5, 0). The least direct gap is 0.88 eV, at the zone-boundary point k = (0.5, 0.5, 0). Spin–orbit coupling, which is left out, may narrow this gap. In our tests on 207 iodides, pooled over methods from PBE and r²SCAN to hybrids and G₀W₀, it took 0.2 eV off the gap in the median, and up to 0.5. Here k is in the reciprocal axes of the conventional cell."]}, "run_times": {"this_calculation": ["RPBE single point, 2 runs (10 atoms): 17 s (24 k-points, spin-polarised) and 31 s (120 k-points) on 4 vCPUs (Intel Xeon).", "RPBE relaxation, 2 runs (10 atoms): 16 s (30 k-points, 2 steps) and 94 s (48 k-points, 14 steps) on 4 vCPUs (Intel Xeon).", "RPBE relaxation (10 atoms, 75 k-points, 2 steps): 12 s on 16 vCPUs (Intel Xeon).", "RPBE single point with band energies (10 atoms, 48 k-points, bands at 92 k-points): 14 s on 16 vCPUs (Intel Xeon).", "RPBE single point with band energies, 2 runs (10 atoms, 48 k-points): 18 s (bands at 17 k-points) and 25 s (bands at 40 k-points) on 4 vCPUs (Intel Xeon).", "Together these used 20 vCPU-minutes."]}}